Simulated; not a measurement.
{"formula": "Tl3Ce2PuS6", "space_group": "C2/m", "property": "magnetic ordering temperature, exchange couplings and magnons", "method": {"name": "r²SCAN linear response, with a classical Monte Carlo", "program": "The DFT code and UppASD 6.0.2", "known_error": "Our tests had too few crystals with such spins to give its error."}, "notes": ["These values belong to the calculated collinear order, which may well not be the real one, and another order would have others.", "Because of the f moments of Ce and Pu, none of the figures below is given as a value.", "The spins are turned slightly, with all the electrons free to relax, and the energy is mapped on E = −Σ J e·e over pairs of unit vectors, so a positive J favours parallel spins.", "The response is on a k-mesh of 100 points, with 132 empty bands and a smearing of 0.05 eV.", "The Curie–Weiss temperature is much rougher than an ordering temperature, and can have the wrong sign where couplings compete.", "The remaining notes are on the crystal's structure and ground state.", "r²SCAN leaves the 4f electron of trivalent Ce at the Fermi level, which can make an insulator a metal. A partly filled 4f shell has several states in r²SCAN, and a calculation can end in one that is up to 0.1 eV per atom above the lowest.", "A partly filled 5f shell has several states in r²SCAN, and a calculation can end in one that is up to 0.1 eV per atom above the lowest, with another gap and another ranking of the magnetic orders.", "r²SCAN puts the filled 5f levels of plutonium too high and the empty ones too low, so the real gap may be much wider than r²SCAN's.", "r²SCAN+rVV10 can choose the wrong magnetic order, or give one to a crystal that really has none."], "caution": "Some of these results are doubtful; see the notes after them.", "structure": {"cell": {"a": 7.205, "b": 12.527, "c": 7.758, "beta": 108.14}, "sites": [["Tl", "2a", 0, 0, 0], ["Tl", "4g", 0, 0.3331, 0], ["Ce", "4h", 0, 0.1667, 0.5], ["Pu", "2d", 0, 0.5, 0.5], ["S", "4i", 0.2409, 0, 0.706], ["S", "8j", 0.2318, 0.3358, 0.7042]], "relaxed_in": "r²SCAN+rVV10", "starting_structure": "a calculated one from the Alexandria database"}, "values": {"curie_temperature_K": null}, "ground_state": {"method": "r²SCAN+rVV10", "program": "dft", "energy_above_hull_meV_per_atom": 0, "magnetic_order": "ferromagnetic", "kind_of_order_is_decided_in_this_method": false}, "notes_on_the_results": {"notes": ["In this calculation it is an insulator, with a gap of 0.41 eV. That is judged on a k-mesh, between whose points so narrow a gap may close. Its spins are Ce 1.00 and Pu 5.00 μB, with what they induce around them. Spin–orbit coupling is left out, and the functional describes the f moments of Ce and Pu badly, so what follows may be far from the truth.", "The chief couplings in meV, each with the first atom's number of such neighbours: Ce–Ce +0.65 (2 at 4.17 Å), +0.25 (1 at 4.17 Å); Ce–Pu +1.75 (2 at 4.17 Å), +0.73 (1 at 4.17 Å), +0.16 (2 at 8.33 Å); Pu–Pu −0.12 (2 at 7.76 Å). They are chosen by strength, number and nearness, and the strongest left out is Pu–Pu −0.22 (2 at 12.12 Å).", "All of one atom's couplings add up to: Ce +6.17, Pu +8.43 meV. The model fades them out between 7 and 14 Å, and each sum is of the faded ones, though the chief couplings are given whole.", "Cooled in UppASD, the model ends in another collinear order, 0.15 meV per spin below this order. That gain is 4.2% of the cooled state's energy. In that state the Pu–Pu pairs at 7.76 Å that are parallel in this order have a mean cosine of −1.00, and the Ce–Pu pairs at 8.81 Å that are parallel in this order have a mean cosine of −1.00.", "In a classical Monte Carlo (UppASD) the cooled state orders at 17 K, against 29 K in mean field. That state isn't the collinear order that was calculated. In one direction its order has next to no stiffness, since its layers or chains are hardly coupled or since couplings cancel, and a lone layer or chain of such spins never quite orders. So the Monte Carlo's figure is only an estimate: the temperature at which the order spreads across the finite sample that was simulated, or across one of its layers. Whether and where the real crystal orders would depend on its anisotropy and on quantum fluctuations, which are left out. The Curie–Weiss temperature is +11 K for these classical spins.", "In our tests this response put near neighbours' couplings up to about 4 meV too far in favour of the order that it started from. With couplings as weak as these, that can decide whether the order is stable, and raise its temperature and its magnons' energies and speeds.", "With the same couplings, quantum spins that all had one S would have mean-field and Curie–Weiss temperatures (S + 1)/S times as large as these classical ones. But the model's moments differ in size, and if the real spins do too, no such factor holds.", "The remaining notes are on the crystal's structure and ground state.", "The ground state's moments on plutonium are the spins alone, without the orbital moments that spin–orbit coupling brings. The real moments on plutonium, and their order, may be quite different, or they may vanish.", "The magnetic order is undecided, since the states that were compared may fill their orbitals differently."]}, "run_times": {"this_property": ["r²SCAN single point (12 atoms, 45 k-points, spin-polarised, light settings): 78 s on 4 vCPUs (Intel Xeon).", "r²SCAN single point with exchange couplings (12 atoms, 100 k-points, spin-polarised): 11 min on 16 vCPUs (Intel Xeon).", "UppASD, classical Heisenberg Monte Carlo temperature scan with the model's ground state (3 spins and 135 couplings per cell, supercells of some thousands of spins): 29 s on 16 vCPUs (Intel Xeon).", "Together these used 3.3 vCPU-hours."]}}